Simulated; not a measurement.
{"formula": "Ca2Ag2Zn15", "space_group": "R-3m", "property": "relaxed structure and formation energy", "method": {"name": "r²SCAN", "program": "dft", "known_error": "On alloys and other crystals with few anions or none in our tests, it missed measured formation enthalpies by 0.05 eV per atom and volumes by 1.5% on average. Its competing phases and elements may have used any of our builds. Put on one zero, their energies agreed within 0.13 meV per atom in nine of ten, but about one magnetic run in fifty ended in another state."}, "notes": ["A learned potential took the relaxation's first steps, and DFT finished it. No distortion of lower symmetry was looked for, except any that an order of spins or orbitals brings, so the crystal may be unstable against one.", "The hull is built from a list of measured and predicted phases of these elements, in the same method. Most of those were relaxed by a learned potential and then loosely by DFT, which in a few left the potential's cell as it was.", "In our tests the cohesive energies of 22 transition metals missed by 0.4 eV per atom on average, and a compound carries its elements' errors in proportion.", "The states at the Fermi level are averaged over about 0.1 eV.", "A label such as Zn1 counts that element's sites, in the structure's order.", "The formation energy is relative to fcc Ca, fcc Ag and hcp Zn.", "Our list of phases has no other structure of this formula, so none was compared."], "structure": {"cell": {"a": 9.049, "c": 12.969}, "sites": [["Ca", "6c", 0, 0, 0.3435], ["Ag", "6c", 0, 0, 0.1079], ["Zn", "9d", 0.5, 0, 0.5], ["Zn", "18f", 0.2969, 0, 0], ["Zn", "18h", 0.1629, 0.8371, 0.4881]], "relaxed_in": "r²SCAN", "before_relaxation": {"source": "a calculated one from the Alexandria database", "space_group": "R-3m", "cell": {"a": 9.129, "c": 13.316}, "sites": [["Ca", "6c", 0, 0, 0.3416], ["Ag", "6c", 0, 0, 0.1064], ["Zn", "9d", 0.5, 0, 0.5], ["Zn", "18f", 0.2959, 0, 0], ["Zn", "18h", 0.1633, 0.8367, 0.4862]]}}, "values": {"formation_energy_eV_per_atom": -0.207, "energy_above_hull_meV_per_atom": 8, "cohesive_energy_eV_per_atom": 1.89, "band_gap_eV": 0.0, "states_at_fermi_level_per_eV_per_atom": 0.3, "unenhanced_sommerfeld_coefficient_mJ_per_K2_per_mol_of_atoms": 0.72, "density_g_per_cm3": 6.92, "volume_Å3_per_atom": 16.13, "magnetic_order": "none", "dimensions_of_bonding": 3, "is_polar": false, "nearest_neighbours_Å": {"Zn–Zn": 2.56, "Ag–Zn": 2.72, "Ca–Ag": 3.06}, "neighbours": {"Ca": "1 Ag at 3.06 Å and 18 Zn at 3.17 to 3.48 Å", "Ag": "12 Zn (3 at 2.72, 3 at 2.82 and 6 at 3.03 Å), 1 Ag at 2.80 Å and 1 Ca at 3.06 Å", "Zn1": "8 Zn (4 at 2.56 and 4 at 2.65 Å), 2 Ag at 2.72 Å and 2 Ca at 3.48 Å [icosahedron]", "Zn2": "8 Zn at 2.56 to 2.72 Å, 2 Ag at 3.03 Å and 2 Ca at 3.20 Å", "Zn3": "8 Zn at 2.57 to 2.72 Å, 1 Ag at 2.82 Å and 3 Ca (1 at 3.17, 1 at 3.36 and 1 at 3.42 Å) [distorted icosahedron]"}, "lowest_mixture_of_other_formulas": [{"formula": "CaAgZn5", "space_group": "Pnma", "share_of_atoms": 0.459, "formation_energy_eV_per_atom": -0.245, "structure_is_by_analogy": true}, {"formula": "Ca4Zn51", "space_group": "R-3", "share_of_atoms": 0.455, "formation_energy_eV_per_atom": -0.196, "structure_is_from": "the Materials Project"}, {"formula": "CaAg6Zn6", "space_group": "Immm", "share_of_atoms": 0.086, "formation_energy_eV_per_atom": -0.157, "structure_is_from": "OQMD"}], "energy_above_that_mixture_meV_per_atom": 8}, "notes_on_the_results": {"notes": ["The relaxed crystal is itself among the listed phases, one from Alexandria.", "No lower state came from starting with parallel spins."]}, "run_times": {"relaxation_and_ground_state": ["The learned potential PET-MAD, first guess at the structure, which DFT may not use (19 atoms): 14 s on 4 vCPUs (AMD EPYC).", "r²SCAN single point, 2 runs (19 atoms): 12 s (112 k-points, light settings) and 25 s (32 k-points, spin-polarised) on 4 vCPUs (Intel Xeon).", "r²SCAN single point, 3 runs (19 atoms): from 7 s (112 k-points, spin-polarised, light settings) to 12 s (400 k-points) on 16 vCPUs, summing to 27 s.", "r²SCAN relaxation, 2 runs (19 atoms, 5 steps): 16 s (112 k-points) and 18 s (400 k-points) on 16 vCPUs (AMD EPYC).", "r²SCAN single point with band energies (19 atoms, 175 k-points, bands at 98 k-points): 18 s on 16 vCPUs (AMD EPYC).", "Together these used 24 vCPU-minutes."]}}